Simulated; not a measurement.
{"formula": "ZnO", "space_group": "P3m1", "property": "spontaneous polarisation and its reversal", "method": {"name": "r²SCAN, by the Berry phase along a path from a relaxed non-polar structure, at 0 K", "program": "The DFT code, with our own scripts for that structure, the path, the branch and the barrier", "known_error": "In our tests on 22 ferroelectric phases, the polarisation at 0 K was typically 28% from the one measured at finite temperature and usually too high, by half or more in all five with barriers under 5 meV per atom. At worst it was 6.6 times the measured one in SrBi₂Ta₂O₉ and 3.5 times in Sn₂P₂S₆, or 1.9 and 2.3 times other published values, which we took up only after seeing those misses. No measurement tests the barrier or the field."}, "notes": ["The polarisation is the change from the reference, a non-polar structure halfway to the reversed crystal, on the one branch that the Berry phase follows over 7 points of a path from there to the crystal, which are interpolated and not relaxed. It is the charge that this route carries, and one that moves other atoms, or turns whole molecules, can give another size or the opposite sign.", "The reference was relaxed with its symmetry held, and is given with its own axes, origin and order of sites.", "The ideal field comes from the path's steepest slope of the energy against the polarisation, with the whole crystal turning over at once. Real crystals switch at far lower fields, by moving the walls between domains, if they don't break down first.", "References were sought only in the crystal's primitive cell. An antipolar order that needs a larger cell wasn't tried, and could lie far lower, even below the crystal.", "The remaining notes are on the crystal's structure and ground state.", "The gap of an oxide of Zn, Cd, In or tetravalent Sn in r²SCAN is often half the real one."], "caution": "Some of these results are doubtful; see the notes after them.", "structure": {"cell": {"a": 3.225, "c": 13.102}, "sites": [["Zn", "1a", 0, 0, 0], ["Zn", "1a", 0, 0, 0.3995], ["Zn", "1b", "1/3", "2/3", 0.1998], ["Zn", "1b", "1/3", "2/3", 0.5996], ["Zn", "1c", "2/3", "1/3", 0.7998], ["O", "1a", 0, 0, 0.2491], ["O", "1a", 0, 0, 0.8492], ["O", "1b", "1/3", "2/3", 0.0494], ["O", "1b", "1/3", "2/3", 0.4488], ["O", "1c", "2/3", "1/3", 0.649]], "relaxed_in": "r²SCAN", "starting_structure": "a calculated one from the Open Quantum Materials Database"}, "values": {"spontaneous_polarisation_μC_per_cm2": 87.6, "switching_barrier_upper_bound_meV_per_atom": 160, "polar_well_depth_upper_bound_meV_per_atom": 125, "ideal_switching_field_upper_bound_MV_per_cm": 98.8, "its_components_along_the_axes_μC_per_cm2": {"c": -87.6}, "quanta_between_branches_μC_per_cm2": {"c": 178}, "shifts_along_the_polarisation_Å": {"Zn1": 0.64, "Zn2": 0.66, "Zn3": 0.65, "Zn4": 0.65, "Zn5": 0.63, "O1": 0.0, "O2": -0.01, "O3": -0.01, "O4": 0.01, "O5": 0.0}, "reference_band_gap_eV": 1.21, "reference_energy_above_the_crystal_meV_per_atom": 125, "reference_structure": {"space_group": "C2/m", "cell": {"a": 5.391, "b": 3.74, "c": 11.251, "beta": 103.73}, "sites": [["Zn", "2a", 0, 0, 0], ["Zn", "4i", 0.1317, 0, 0.3998], ["Zn", "4i", 0.3316, 0, 0.8012], ["O", "2b", 0, 0.5, 0], ["O", "4i", 0.039, 0, 0.1993], ["O", "4i", 0.2391, 0, 0.6003]]}}, "ground_state": {"method": "r²SCAN", "program": "dft", "energy_above_hull_meV_per_atom": 6, "magnetic_order": "none"}, "notes_on_the_results": {"notes": ["The shifts of the crystal's sites run from the reference to the crystal, and are measured from the mean of the O atoms. The largest shift in any direction is 1.14 Å, of Zn.", "The path has a hump, 55% of the way from the crystal to the reference. It may be far smaller or absent on a better path, and another route could be easier. Without the hump, the barrier would be the reference's own height.", "The path has a gap at every point that was calculated.", "Another reference, in space group C2/m, lies 125 meV per atom above the crystal, so the polar well is at most that deep. Its unrelaxed path's barrier is 254 meV per atom. It gives the same polarisation.", "The search went on to far references, which take a large shear, or a shift of over 1.2 Å for some atom or 0.56 Å as a root mean square. Their paths' values are printed only for comparison, since a real crystal may well not switch by so long a route.", "A far one, in space group C2/m, lies 125 meV per atom above the crystal. Its unrelaxed path's barrier is 198 meV per atom, and it carries 87.6 μC/cm².", "The remaining notes are on the crystal's structure and ground state.", "The crystal lies 6 meV per atom above another structure of this formula, a measured one (COD 2300450) in space group P6_3mc."]}, "run_times": {"this_property": ["r²SCAN relaxation, 5 runs (10 atoms): from 9 s (98 k-points, 2 steps) to 21 s (98 k-points, 11 steps) on 4 vCPUs (AMD EPYC), summing to 69 s.", "r²SCAN relaxation (10 atoms, 84 k-points, 10 steps): 15 s on 16 vCPUs (AMD EPYC).", "r²SCAN single point, 3 runs (10 atoms, 363 k-points): 14 to 17 s each on 4 vCPUs (AMD EPYC), summing to 48 s.", "r²SCAN single point with band energies, 9 runs (10 atoms, 98 k-points): from 9 s (bands at 15 k-points) to 18 s (bands at 175 k-points) on 4 vCPUs (AMD EPYC), summing to 1.8 min.", "r²SCAN single point with Berry-phase polarisation, 22 runs (10 atoms): from 10 s (676 k-points) to 22 s (9×9×9 k-mesh) on 16 vCPUs (AMD EPYC), summing to 5.4 min.", "r²SCAN single point with Berry-phase polarisation, 2 runs (10 atoms): 15 s (676 k-points) and 18 s (9×9×9 k-mesh) on 4 vCPUs (AMD EPYC).", "Together these used 1.8 vCPU-hours."]}}